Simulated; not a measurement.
{"formula": "CaPd2Zn9", "space_group": "I4_1/amd", "property": "plasma frequency and Fermi velocity", "method": {"name": "r²SCAN", "program": "The DFT code and BoltzTraP2 26.3.1", "known_error": "In our tests on 28 metals, its plasma frequencies missed the measured ones by 13% in the median and were mostly too high, most of all in the magnets Fe and FeSn, at 1.7 and 2.6 times the measured."}, "notes": ["BoltzTraP2 interpolated the bands from 2615 irreducible k-points. The sums over the Fermi surface are at 300 K, without spin–orbit coupling. The plasma frequency is Drude's, unscreened. All electrons are taken to have one mean free path λ, which isn't calculated. Correlations that make electrons heavier are left out."], "values": {"plasma_frequency_eV": 4.11, "rms_fermi_velocity_1e5_m_per_s": 4.58, "resistivity_times_mean_free_path_1e-16_ohm_m2": 14.8, "lowest_plasma_frequency_eV": 3.99, "highest_plasma_frequency_eV": 4.17, "resistivity_times_mean_free_path_along_best_axis_1e-16_ohm_m2": 14.4, "resistivity_times_mean_free_path_along_worst_axis_1e-16_ohm_m2": 15.6}, "structure": {"origin_choice": 2, "cell": {"a": 10.48, "c": 6.907}, "sites": [["Ca", "4a", 0, 0.75, 0.125], ["Pd", "8d", 0, 0, 0.5], ["Zn", "4b", 0, 0.25, 0.375], ["Zn", "32i", 0.1218, 0.0414, 0.1797]], "relaxed_in": "r²SCAN", "starting_structure": "a calculated one from the Alexandria database"}, "ground_state": {"method": "r²SCAN", "program": "dft", "energy_above_hull_meV_per_atom": 14, "magnetic_order": "none"}, "notes_on_the_results": {"notes": ["The plasma frequency is 4.17 eV in the ab plane and 3.99 along c, with a root mean square of 4.11. On their own k-mesh, these sums have 0.49 states per eV and atom at the Fermi level.", "The resistivity times λ is 14.4 × 10⁻¹⁶ Ω m² in the ab plane and 15.6 along c, with a harmonic mean of 14.8."]}, "run_times": {"this_property": ["r²SCAN single point with band energies, 13 runs (24 atoms, 160 k-points): from 29 s (bands at 36 k-points) to 4.1 min (bands at 943 k-points) on 16 vCPUs, summing to 27 min.", "BoltzTraP2, band interpolation and Boltzmann transport, 6 runs (24 atoms, 10 bands): from 3 s (36 irreducible k-points) to 55 s (2,615 irreducible k-points) on 4 vCPUs (AMD EPYC), summing to 84 s.", "Together these used 7.3 vCPU-hours."]}}